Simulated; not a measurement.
{"formula": "CaBiUO2", "space_group": "I4mm", "property": "plasma frequency and Fermi velocity", "method": {"name": "r²SCAN", "program": "The DFT code and BoltzTraP2 26.3.1", "known_error": "In our tests on 28 metals, its plasma frequencies missed the measured ones by 13% in the median and were mostly too high, most of all in the magnets Fe and FeSn, at 1.7 and 2.6 times the measured."}, "notes": ["BoltzTraP2 interpolated the bands from 16644 irreducible k-points. The sums over the Fermi surface are at 300 K, without spin–orbit coupling, averaged over magnetic domains. The plasma frequency is Drude's, unscreened. All electrons are taken to have one mean free path λ, which isn't calculated. Correlations that make electrons heavier are left out.", "In reality an actinide's 5f bands are much changed by spin–orbit coupling and by correlation, which are left out, so these figures are only a rough guide wherever those bands reach the Fermi level.", "These are the figures of the magnetic order that is given, and can change much with that order.", "The remaining notes are on the crystal's structure and ground state.", "A partly filled 5f shell has several states in r²SCAN, and a calculation can end in one that is up to 0.1 eV per atom above the lowest, with another gap and another ranking of the magnetic orders. In our tests, r²SCAN's volumes for metals with moments on uranium ran from 4% too small to 7% too large.", "DFT can miss strong correlation in the 5f bands of uranium, so the real states at the Fermi level may be quite different.", "Without a U, r²SCAN can turn an insulating oxide or halide with moments into a metal.", "r²SCAN can give a metal moments that are too large, or that the real one lacks, and can choose the wrong order."], "caution": "The crystal's structure or ground state is in some doubt; see the notes after the results.", "structure": {"cell": {"a": 3.923, "c": 13.442}, "sites": [["Ca", "2a", 0, 0, 0], ["Bi", "2a", 0, 0, 0.3365], ["U", "2a", 0, 0, 0.6697], ["O", "4b", 0, 0.5, 0.0959]], "relaxed_in": "r²SCAN", "starting_structure": "a calculated one from the Alexandria database"}, "values": {"plasma_frequency_eV": 3.73, "rms_fermi_velocity_1e5_m_per_s": 6.98, "resistivity_times_mean_free_path_1e-16_ohm_m2": 27.9, "lowest_plasma_frequency_eV": 0.25, "highest_plasma_frequency_eV": 4.56, "resistivity_times_mean_free_path_along_best_axis_1e-16_ohm_m2": 18.6, "resistivity_times_mean_free_path_along_worst_axis_1e-16_ohm_m2": null, "spin_polarisation_of_current_percent": -41}, "ground_state": {"method": "r²SCAN", "program": "dft", "energy_above_hull_meV_per_atom": 4, "magnetic_order": "ferromagnetic", "kind_of_order_is_decided_in_this_method": false}, "notes_on_the_results": {"notes": ["The plasma frequency is 4.56 eV in the ab plane and 0.25 along c, with a root mean square of 3.73.", "The resistivity times λ is 18.6 × 10⁻¹⁶ Ω m² in the ab plane and 5100 along c, with a harmonic mean of 27.9. A product of over 999 isn't given as a value, since it is only rough, and the k-mesh's noise can make it far too low.", "The mean plasma frequency is 2.02 eV for the majority spin and 3.13 eV for the minority spin, which add in squares. In these sums the two spins have 0.15 and 0.07 states per eV and atom, with root-mean-square velocities of 4.60 and 10.3 × 10⁵ m/s. With one relaxation time, the current's spin polarisation is 41%, in favour of the minority spin.", "The remaining notes are on the crystal's structure and ground state.", "The ground state's moments on uranium are the spins alone, without the orbital moments that spin–orbit coupling brings. The real moments on uranium, and their order, may be quite different, and in many such metals they vanish.", "The magnetic order is undecided, since the lowest states are too close to rank with confidence.", "A distortion to a lower symmetry strains the crystal by up to 0.2% and shifts atoms by up to 0.03 Å, which is averaged out in the structure that is given.", "Spin–orbit coupling takes the ground state's density of states at the Fermi level from 0.22 to 0.32 per eV per atom."]}, "run_times": {"this_property": ["r²SCAN single point with band energies, 36 runs (10 atoms, 525 k-points, spin-polarised): from 92 s (bands at 825 k-points) to 5.0 min (bands at 925 k-points) on 16 vCPUs, summing to 1.7 h.", "BoltzTraP2, band interpolation and Boltzmann transport, 4 runs (10 atoms, 9 bands): from 9 s (109 irreducible k-points) to 25 s (2,018 irreducible k-points) on 4 vCPUs (AMD EPYC), summing to 54 s.", "BoltzTraP2, band interpolation and Boltzmann transport, 2 runs (10 atoms, 9 bands): 1.7 min (5,772 irreducible k-points) and 15 min (16,644 irreducible k-points) on 32 vCPUs.", "Together these used 36 vCPU-hours."]}}